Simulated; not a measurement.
{"material": "HfO2 with Y on 6.25% of the cation sites and F on 3.12% of the anion sites, stress-free", "series": ["Fluorite oxides with 2 Y on cation sites and 2 F on anion sites, in a cell of 32 formula units, stress-free: the host changes", "HfO2 with 2 X on cation sites and 2 F on anion sites, in a cell of 32 formula units, stress-free: the element X changes", "HfO2 with n Y on cation sites and n F on anion sites, in a cell of 32 formula units, stress-free: the number n changes", "HfO2 with 2 Y on cation sites and 2 X on anion sites, in a cell of 32 formula units, stress-free: the element X changes"], "method": "Plane-wave PAW DFT in our DFT code, with static nuclei, in a neutral periodic cell of 32 formula units, Hf30Y2O62F2. Structures were searched with the learned potential PET-MAD, which also proposed the steps, and relaxed on r²SCAN+rVV10's forces at the k-point (¼, ¼, ¼). Values in r²SCAN, PBEsol and LDA are each relaxed again in that functional, on its own lattice, and HSE06's are single points on the r²SCAN+rVV10 structures. Energies, gaps and charges are taken on four k-points that include Γ, after a search for lower electronic states, which also tries spin in the main method, and in the others if the gap is narrow. A gap is between the last filled and the first empty level there, a defect's included. The smooth cutoff is centred at 570 eV, or 510 eV in HSE06. The cell's edges are free and its angles held, but for the monoclinic phase's own. The polar phase's long axis is a, its polar and spacer layers alternate along b, and its polar axis is c. Space groups are those of the pure oxides. Each phase was tested for a plateau by relaxing its atoms further, towards 0.001 eV/Å, and then its cell if they moved, and any fall of over 0.5 meV per formula unit was kept. The cations are in one fixed quasi-random arrangement. Coordinations are Hoppe's effective ones, with their weighted bond lengths. PET-MAD tried each compensating vacancy or guest anion on each site in turn, separately in each stress-free phase. The search for the tetragonal phase leans against forms in which Hf and Zr lose their eighth bond, and of two searches for a sevenfold phase, one that keeps it whole is preferred to one that half collapses. Two cells' levels are lined up by the mean electrostatic potential at their O atoms. There is no vibrational, surface or interface energy.", "known_errors": ["The checks against measurements give mean differences, for r²SCAN+rVV10 unless another method is named. Our marks were set beforehand. A value's is in brackets, and changes between compositions or stresses have to be within 50% of their size, with 80% going the right way.", "The polar phase's lattice constants, against measured ones of HfO2 with Ce, Y or Zr and of ZrO2: 0.6% off on 16 values (mark 1%). This met our marks.", "The HSE06 gap, against a film of Hf0.5Zr0.5O2: 6% too high on 1 value (mark 10%). This met our marks.", "The tetragonal phase's energy over the monoclinic's at 0 K, against the heats of that change in hot HfO2 and ZrO2: 28% too high on 2 values (mark 30%); the change is 98% off. This missed our marks.", "Whether the dopants with which one lab found a high remanent polarisation (Y, La, Sr, Ba, Nd, Sm and Er) favour polar over monoclinic HfO2, at 6.25%, more than those with a low one (Al, Ga, In, Mg, Co and Ni): 42 of 42 pairs go the right way. This met our marks. The order within either group wasn't tested.", "Which way HfO2's phases move with more Y, Sr, Ba, Mg or Ce, against experiment: 5 of 6 go the right way. This met our marks. The wrong one is Mg's.", "Other dopants weren't checked, nor the effects of vacancies or strain.", "VASP's r²SCAN+rVV10 differs by 6% on 23 energies (of 36 meV per formula unit on average).", "In undoped crystals, on 33 energies (of 47 meV per formula unit on average), the differences from the RPA are 6% for r²SCAN+rVV10, 33% for r²SCAN, 13% for PBEsol, 35% for LDA and 50% for HSE06.", "A doped cell's stress-free phases are searched twice, the second time harder. So a lower form may remain.", "Another quasi-random arrangement of the dopants changed 84 energies between phases by 24% on average, and 28 meV per formula unit at most."], "doubts": ["Some of these results are doubtful; see the notes after them."], "energy_over_the_polar_phase_meV_per_formula_unit": {"monoclinic (P2₁/c)": {"r²SCAN+rVV10": -35.5, "r²SCAN": -52.9, "PBEsol": -52.6, "LDA": -40.9, "HSE06": -62.2, "methods_agree_on_the_sign": "yes"}, "antipolar orthorhombic (Pbca)": {"r²SCAN+rVV10": -16.9, "r²SCAN": -13.1, "PBEsol": -14.1, "LDA": -16.0, "HSE06": -10.6, "methods_agree_on_the_sign": "yes"}, "tetragonal (P4₂/nmc)": {"r²SCAN+rVV10": 69.1, "r²SCAN": 68.3, "PBEsol": 62.8, "LDA": 57.4, "HSE06": 63.7, "methods_agree_on_the_sign": "yes"}, "non-polar orthorhombic (Pbcn)": {"r²SCAN+rVV10": 77.9, "r²SCAN": 34.7, "PBEsol": 73.4, "HSE06": 11.2, "methods_agree_on_the_sign": "yes among these, but there is no value in LDA"}}, "lowest_of_these": {"r²SCAN+rVV10": "monoclinic", "r²SCAN": "monoclinic", "PBEsol": "monoclinic", "LDA": "monoclinic", "HSE06": "monoclinic"}, "r²SCAN+rVV10_over_the_polar_phase_in_two_other_quasi_random_arrangements_searched_once_meV_per_formula_unit": [{"monoclinic": -39.6, "antipolar": -21.0, "tetragonal": 73.5, "Pbcn": 68.8}, {"monoclinic": -39.5, "antipolar": -16.2, "tetragonal": 69.6, "Pbcn": 74.3}], "changes": {"from": "HfO2, stress-free", "the monoclinic (P2₁/c) phase's energy over the polar phase's, in meV per formula unit": {"r²SCAN+rVV10": 8.7, "r²SCAN": 8.8, "PBEsol": 8.2, "LDA": 8.7, "HSE06": 7.1, "methods_agree_on_the_sign": "yes"}, "the antipolar orthorhombic (Pbca) phase's energy over the polar phase's, in meV per formula unit": {"r²SCAN+rVV10": 2.9, "r²SCAN": 2.9, "PBEsol": 2.6, "LDA": 2.6, "HSE06": 2.8, "methods_agree_on_the_sign": "yes"}, "the tetragonal (P4₂/nmc) phase's energy over the polar phase's, in meV per formula unit": {"r²SCAN+rVV10": -12.2, "r²SCAN": -14.4, "PBEsol": -12.5, "LDA": -10.9, "HSE06": -13.5, "methods_agree_on_the_sign": "yes"}, "the non-polar orthorhombic (Pbcn) phase's energy over the polar phase's, in meV per formula unit": {"r²SCAN+rVV10": 12.0, "r²SCAN": 14.3, "PBEsol": 10.8, "HSE06": 15.3, "methods_agree_on_the_sign": "yes among these, but there is no value in LDA"}, "the polar phase's gap, in eV": {"r²SCAN+rVV10": -0.03, "r²SCAN": -0.02, "PBEsol": -0.02, "LDA": -0.03, "HSE06": -0.03, "methods_agree_on_the_sign": "too close to tell"}, "the polar phase's last filled and first empty levels, in eV": {"HSE06": [-0.02, -0.06]}}, "phases": {"polar orthorhombic (Pca2₁)": {"search": "PET-MAD relaxed 171 starts, of which 171 kept this phase, and r²SCAN+rVV10 refined 18.", "r²SCAN+rVV10": {"a_b_c_A": [5.249, 5.038, 5.07], "volume_per_cation_site_A3": 33.52, "by_element": {"Y": {"coordination": 6.9, "bond_A": 2.249, "bader_charge_e": 2.26}, "Hf": {"coordination": 6.8, "bond_A": 2.132, "bader_charge_e": 2.73}, "O": {"coordination": 3.4, "bond_A": 2.134, "bader_charge_e": -1.37}, "F": {"coordination": 3.0, "bond_A": 2.203, "bader_charge_e": -0.82}}, "mean_anion_shifts_from_fluorite_A": {"tetragonal_along_a": 0.351, "polar_along_c": 0.282, "antipolar_along_c": 0.284}, "rms_shift_from_the_pure_phase_A": 0.07}, "r²SCAN": {"a_b_c_A": [5.266, 5.049, 5.086]}, "PBEsol": {"a_b_c_A": [5.246, 5.036, 5.068]}, "LDA": {"a_b_c_A": [5.198, 4.995, 5.023]}, "gap_eV": {"r²SCAN+rVV10": 4.95, "r²SCAN": 4.96, "PBEsol": 4.36, "LDA": 4.34, "HSE06": 6.11}, "lowest_sites_found": [{"what": "F", "bonded_sites": ["Hf", "Hf", "Y"], "nearest_dopant_A": 2.0}, {"what": "F", "bonded_sites": ["Hf", "Hf", "Y"], "nearest_dopant_A": 2.0}]}, "monoclinic (P2₁/c)": {"search": "PET-MAD relaxed 171 starts, of which 171 kept this phase, and r²SCAN+rVV10 refined 18.", "r²SCAN+rVV10": {"a_b_c_A": [5.289, 5.119, 5.192], "angles_deg": [90.0, 90.0, 99.2], "volume_per_cation_site_A3": 34.7, "by_element": {"Y": {"coordination": 6.9, "bond_A": 2.239, "bader_charge_e": 2.25}, "Hf": {"coordination": 6.7, "bond_A": 2.127, "bader_charge_e": 2.72}, "O": {"coordination": 3.4, "bond_A": 2.132, "bader_charge_e": -1.36}, "F": {"coordination": 2.9, "bond_A": 2.182, "bader_charge_e": -0.81}}}, "r²SCAN": {"a_b_c_A": [5.32, 5.142, 5.19], "angles_deg": [90.0, 90.0, 99.3]}, "PBEsol": {"a_b_c_A": [5.296, 5.125, 5.185], "angles_deg": [90.0, 90.0, 99.5]}, "LDA": {"a_b_c_A": [5.24, 5.076, 5.15], "angles_deg": [90.0, 90.0, 99.5]}, "gap_eV": {"r²SCAN+rVV10": 4.65, "r²SCAN": 4.68, "PBEsol": 4.05, "LDA": 4.02, "HSE06": 5.78}, "last_filled_and_first_empty_levels'_shifts_from_the_polar_phase_eV": {"HSE06": [0.03, -0.3]}, "lowest_sites_found": [{"what": "F", "bonded_sites": ["Hf", "Hf", "Y"], "nearest_dopant_A": 2.0}, {"what": "F", "bonded_sites": ["Hf", "Hf", "Y"], "nearest_dopant_A": 2.0}]}, "antipolar orthorhombic (Pbca)": {"search": "PET-MAD relaxed 171 starts, of which 171 kept this phase, and r²SCAN+rVV10 refined 17.", "r²SCAN+rVV10": {"a_b_c_A": [5.236, 5.011, 5.074], "volume_per_cation_site_A3": 33.28, "by_element": {"Y": {"coordination": 7.0, "bond_A": 2.248, "bader_charge_e": 2.26}, "Hf": {"coordination": 6.8, "bond_A": 2.135, "bader_charge_e": 2.73}, "O": {"coordination": 3.4, "bond_A": 2.136, "bader_charge_e": -1.37}, "F": {"coordination": 3.0, "bond_A": 2.207, "bader_charge_e": -0.82}}}, "r²SCAN": {"a_b_c_A": [5.247, 5.026, 5.089]}, "PBEsol": {"a_b_c_A": [5.234, 5.01, 5.071]}, "LDA": {"a_b_c_A": [5.192, 4.967, 5.026]}, "gap_eV": {"r²SCAN+rVV10": 4.85, "r²SCAN": 4.84, "PBEsol": 4.25, "LDA": 4.25, "HSE06": 6.02}, "last_filled_and_first_empty_levels'_shifts_from_the_polar_phase_eV": {"HSE06": [-0.11, -0.2]}, "lowest_sites_found": [{"what": "F", "bonded_sites": ["Hf", "Hf", "Y"], "nearest_dopant_A": 2.0}, {"what": "F", "bonded_sites": ["Hf", "Hf", "Y"], "nearest_dopant_A": 2.0}]}, "tetragonal (P4₂/nmc)": {"search": "PET-MAD relaxed 203 starts, of which 177 kept this phase, and r²SCAN+rVV10 refined 18.", "r²SCAN+rVV10": {"a_b_c_A": [5.186, 5.086, 5.087], "volume_per_cation_site_A3": 33.55, "by_element": {"Y": {"coordination": 7.5, "bond_A": 2.304, "bader_charge_e": 2.27}, "Hf": {"coordination": 6.6, "bond_A": 2.13, "bader_charge_e": 2.74}, "O": {"coordination": 3.3, "bond_A": 2.138, "bader_charge_e": -1.37}, "F": {"coordination": 2.5, "bond_A": 2.178, "bader_charge_e": -0.81}}, "rms_shift_from_the_pure_phase_A": 0.25, "share_of_Hf_and_Zr_with_eight_bonds_of_those_that_vacancies_allow": 0.5}, "r²SCAN": {"a_b_c_A": [5.208, 5.099, 5.099]}, "PBEsol": {"a_b_c_A": [5.179, 5.085, 5.086]}, "LDA": {"a_b_c_A": [5.113, 5.026, 5.035]}, "gap_eV": {"r²SCAN+rVV10": 5.02, "r²SCAN": 5.02, "PBEsol": 4.44, "LDA": 4.43, "HSE06": 6.21}, "last_filled_and_first_empty_levels'_shifts_from_the_polar_phase_eV": {"HSE06": [-0.07, 0.02]}, "lowest_sites_found": [{"what": "F", "bonded_sites": ["Hf", "Hf", "Hf", "Y"], "nearest_dopant_A": 2.1}, {"what": "F", "bonded_sites": ["Hf", "Hf", "Hf", "Hf"], "nearest_dopant_A": 4.0}]}, "non-polar orthorhombic (Pbcn)": {"search": "PET-MAD relaxed 171 starts, of which 171 kept this phase, and r²SCAN+rVV10 refined 18.", "r²SCAN+rVV10": {"a_b_c_A": [5.706, 4.934, 5.218], "volume_per_cation_site_A3": 36.73, "by_element": {"Y": {"coordination": 5.9, "bond_A": 2.221, "bader_charge_e": 2.28}, "Hf": {"coordination": 5.8, "bond_A": 2.081, "bader_charge_e": 2.74}, "O": {"coordination": 2.9, "bond_A": 2.084, "bader_charge_e": -1.37}, "F": {"coordination": 2.9, "bond_A": 2.204, "bader_charge_e": -0.82}}}, "r²SCAN": {"a_b_c_A": [5.744, 4.932, 5.241]}, "PBEsol": {"a_b_c_A": [5.712, 4.934, 5.216]}, "gap_eV": {"r²SCAN+rVV10": 5.35, "r²SCAN": 5.33, "PBEsol": 4.74, "HSE06": 6.5}, "last_filled_and_first_empty_levels'_shifts_from_the_polar_phase_eV": {"HSE06": [-0.3, 0.09]}, "lowest_sites_found": [{"what": "F", "bonded_sites": ["Hf", "Hf", "Y"], "nearest_dopant_A": 2.0}, {"what": "F", "bonded_sites": ["Hf", "Hf", "Y"], "nearest_dopant_A": 2.0}]}}, "r²SCAN+rVV10_structure_of_the_polar_phase": {"cell_A": [[10.499, 0.0, 0.0], [0.0, 10.075, 0.0], [0.0, 0.0, 10.14]], "fractional_positions": {"Y": "0.0167 0.0132 0.0059; 0.2333 0.5163 0.2528", "Hf": "0.0163 0.0099 0.4987; 0.9831 0.2449 0.2513; 0.9825 0.2418 0.7501; 0.0154 0.5094 0.0007; 0.0171 0.5080 0.4997; 0.9834 0.7421 0.2510; 0.9865 0.7336 0.7400; 0.2348 0.0103 0.2532; 0.2323 0.0070 0.7477; 0.2646 0.2346 0.9895; 0.2658 0.2413 0.5021; 0.2333 0.5073 0.7512; 0.2666 0.7425 0.9994; 0.2677 0.7443 0.5015; 0.5177 0.0075 0.0000; 0.5173 0.0091 0.5012; 0.4923 0.2360 0.2524; 0.4847 0.2404 0.7501; 0.5134 0.5076 0.9989; 0.5148 0.5108 0.4991; 0.4837 0.7439 0.2508; 0.4833 0.7414 0.7501; 0.7377 0.0092 0.2491; 0.7344 0.0089 0.7491; 0.7660 0.2430 0.0003; 0.7671 0.2423 0.5009; 0.7327 0.5089 0.2517; 0.7321 0.5078 0.7495; 0.7578 0.7341 0.0017; 0.7655 0.7426 0.5004", "O": "0.1408 0.1511 0.1283; 0.1171 0.1483 0.3757; 0.1315 0.1440 0.6238; 0.1239 0.1527 0.8691; 0.0603 0.4102 0.1766; 0.1799 0.4089 0.4432; 0.0635 0.4130 0.6854; 0.1866 0.4128 0.9364; 0.1241 0.6578 0.1194; 0.1141 0.6515 0.3801; 0.1336 0.6447 0.6249; 0.1140 0.6433 0.8719; 0.0687 0.9141 0.2002; 0.1877 0.9164 0.4386; 0.0643 0.9088 0.6819; 0.1878 0.9063 0.9237; 0.3869 0.1095 0.1230; 0.3692 0.1095 0.3739; 0.3842 0.1060 0.6239; 0.3687 0.1011 0.8722; 0.4291 0.3451 0.4233; 0.3155 0.3373 0.6841; 0.4323 0.3383 0.9312; 0.3881 0.6114 0.1218; 0.3733 0.6150 0.3810; 0.3823 0.6043 0.6271; 0.3653 0.6056 0.8746; 0.3179 0.8431 0.1794; 0.4334 0.8462 0.4286; 0.3185 0.8397 0.6801; 0.4379 0.8390 0.9301; 0.6346 0.1442 0.1259; 0.6188 0.1448 0.3758; 0.6337 0.1457 0.6256; 0.6156 0.1432 0.8760; 0.5601 0.4099 0.1800; 0.6806 0.4096 0.4300; 0.5648 0.4099 0.6799; 0.6822 0.4110 0.9296; 0.6327 0.6434 0.1260; 0.6177 0.6470 0.3756; 0.6329 0.6447 0.6258; 0.6142 0.6433 0.8756; 0.5703 0.9102 0.1795; 0.6846 0.9109 0.4295; 0.5673 0.9098 0.6794; 0.6898 0.9088 0.9300; 0.8784 0.1153 0.1312; 0.8669 0.1058 0.3775; 0.8832 0.1054 0.6247; 0.8624 0.1102 0.8719; 0.8124 0.3436 0.1809; 0.9308 0.3419 0.4299; 0.8156 0.3409 0.6791; 0.9326 0.3410 0.9298; 0.8793 0.6064 0.1230; 0.8654 0.6068 0.3736; 0.8822 0.6036 0.6223; 0.8642 0.6090 0.8726; 0.8221 0.8453 0.1700; 0.9318 0.8404 0.4333; 0.8177 0.8384 0.6834", "F": "0.3184 0.3330 0.1754; 0.9347 0.8296 0.9258"}}, "notes_on_the_results": {"doubts": ["The cell that is listed as tetragonal is so only on average. It has distorted with the cell's own period, and only 50% of the Hf and Zr that could have eight bonds keep them. An undistorted tetragonal phase would lie higher.", "In LDA, the Pbcn phase relaxed to a structure nearer to the tetragonal phase. It ended 0.15 Å rms from the pure tetragonal phase, with 0 atoms over 0.7 Å from its sites, and 9% of the way to the antipolar phase."]}, "run_times": ["one phase's search with PET-MAD, and its r²SCAN+rVV10 relaxations in our DFT code, 20 runs (96 atoms): 655 to 5,947 s each on 8 vCPUs (AMD EPYC, Intel Xeon).", "tighter r²SCAN+rVV10 relaxations of the phases in our DFT code, 16 runs (96 atoms): 57 to 515 s each on 8 vCPUs (AMD EPYC, Intel Xeon).", "r²SCAN+rVV10 single points in our DFT code, with a search for lower electronic states and Bader charges (96 atoms): 2,271 s on 8 vCPUs (Intel Xeon).", "the phases, bands and saddle relaxed again in r²SCAN, in our DFT code, with steps from PET-MAD (96 atoms): 2,697 s on 8 vCPUs (Intel Xeon).", "tighter r²SCAN relaxations of the phases in our DFT code (96 atoms): 474 s on 8 vCPUs (Intel Xeon).", "r²SCAN single points in our DFT code, with a search for lower electronic states (96 atoms): 2,752 s on 8 vCPUs (Intel Xeon).", "the phases, bands and saddle relaxed again in PBEsol, in our DFT code, with steps from PET-MAD (96 atoms): 2,253 s on 8 vCPUs (Intel Xeon).", "tighter PBEsol relaxations of the phases in our DFT code (96 atoms): 688 s on 8 vCPUs (Intel Xeon).", "PBEsol single points in our DFT code, with a search for lower electronic states (96 atoms): 215 s on 8 vCPUs (AMD EPYC).", "the phases, bands and saddle relaxed again in LDA, in our DFT code, with steps from PET-MAD (96 atoms): 5,539 s on 8 vCPUs (Intel Xeon).", "tighter LDA relaxations of the phases in our DFT code (96 atoms): 269 s on 8 vCPUs (AMD EPYC).", "LDA single points in our DFT code, with a search for lower electronic states (96 atoms): 221 s on 8 vCPUs (AMD EPYC).", "HSE06 single points in our DFT code, with a search for lower electronic states (96 atoms): 3,531 s on 16 vCPUs (Intel Xeon).", "r²SCAN+rVV10 single points in our DFT code, with a search for lower electronic states, 3 runs (96 atoms): 236 to 438 s each on 8 vCPUs (AMD EPYC, Intel Xeon).", "HSE06 single points in our DFT code, with a search for lower electronic states (96 atoms): 102 s on one H100."]}